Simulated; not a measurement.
{"formula": "BaCa2Ga", "space_group": "P4/mmm", "property": "electric field gradients and quadrupole couplings", "method": {"name": "r²SCAN", "program": "dft", "known_error": "These runs use the DFT code's usual PAW data, as the ground state did."}, "notes": ["The gradients are for atoms at rest. Vzz is the tensor's principal value of largest size. A coupling is the size of eQVzz/h, for the isotope's tabulated quadrupole moment Q (Stone, IAEA, INDC(NDS)-0833, 2021).", "The gradients are those of the magnetic state, whose order, uneven filling of the orbitals or slight distortion can give a site a gradient or an asymmetry that the structure's symmetry forbids. Where it makes a site's atoms differ, the largest is given. An NQR line leaves out the hyperfine field of that order, which would split it."], "caution": "Some of these results are doubtful; see the notes after them.", "values": {"sites": {"Ba": {"Vzz_1e21_V_per_m2": -10.1, "asymmetry": 0.0, "isotope": "137Ba", "quadrupole_coupling_size_MHz": 57.9, "highest_NQR_line_MHz": 29.0}, "Ca": {"Vzz_1e21_V_per_m2": 0.33, "asymmetry": 0.0, "isotope": "43Ca", "quadrupole_coupling_size_MHz": 0.323, "highest_NQR_line_MHz": 0.069}, "Ga": {"Vzz_1e21_V_per_m2": -2.87, "asymmetry": 0.0, "Vzz_axis": "along c", "isotope": "69Ga", "quadrupole_coupling_size_MHz": 11.8, "highest_NQR_line_MHz": 5.92}}}, "structure": {"cell": {"a": 3.792, "c": 10.407}, "sites": [["Ba", "1a", 0, 0, 0], ["Ca", "2h", 0.5, 0.5, 0.3334], ["Ga", "1b", 0, 0, 0.5]], "relaxed_in": "r²SCAN", "starting_structure": "a calculated one from the Alexandria database"}, "ground_state": {"method": "r²SCAN", "program": "dft", "energy_above_hull_meV_per_atom": null, "magnetic_order": "antiferromagnetic"}, "notes_on_the_results": {"notes": ["At Ba and Ca, a coarser mesh of k-points may change the gradient by up to a quarter, or by 0.04 × 10²¹ V/m² where it is small.", "The remaining notes are on the crystal's structure and ground state.", "DFT often gives a metal weak moments that the real one lacks, so this one's may not be real.", "We don't give the energy above the hull, which is in doubt."]}, "run_times": {"this_property": ["r²SCAN single point with electric field gradients (8 atoms, 1,350 k-points, spin-polarised): 83 s on 4 vCPUs (Intel Xeon).", "r²SCAN single point with electric field gradients on a coarser k-mesh as a check (8 atoms, 676 k-points, spin-polarised): 73 s on 4 vCPUs (Intel Xeon).", "Together these used 10 vCPU-minutes."]}}